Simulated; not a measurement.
{"formula": "Ca2Zn2P3", "space_group": "C2/m", "property": "refractive index and optical absorption", "method": {"name": "r²SCAN by independent particles, moved to HSE06's gap, without excitons, local fields, phonons or spin–orbit coupling", "program": "dft", "known_error": "In our tests on 54 crystals with direct gaps over 1.2 eV, it missed the refractive index measured below the gap by 3% on average, while Abbe numbers were about a quarter too high, and absorption near the edge was often only half the measured."}, "notes": ["Local fields, which are strong in a molecule or a molecular ion, would lower the index most along its bonds, and can halve the birefringence.", "Coordinates of k are in the reciprocal axes of the conventional cell."], "caution": "Some of these results are doubtful; see the notes after them.", "structure": {"cell": {"a": 15.193, "b": 4.037, "c": 11.211, "beta": 126.17}, "sites": [["Ca", "4i", 0.1105, 0, 0.4558], ["Ca", "4i", 0.2314, 0, 0.8328], ["Zn", "4i", 0.0904, 0, 0.1544], ["Zn", "4i", 0.4582, 0, 0.1863], ["P", "4i", 0.1159, 0, 0.9626], ["P", "4i", 0.3464, 0, 0.6977], ["P", "4i", 0.4259, 0, 0.3814]], "relaxed_in": "r²SCAN", "starting_structure": "a calculated one, made by putting other elements into a structure from the Materials Project or the Crystallography Open Database and relaxing it with the learned potential PET-OMat"}, "values": {"refractive_index_at_long_wavelengths": 3.11, "electronic_permittivity": 9.64, "refractive_index_at_589_nm": 3.61, "refractive_index_at_589_nm_by_polarisation": {"along b": 3.34, "at 3° from a": 3.5, "nearly perpendicular to the ab plane": 3.96}, "birefringence_at_long_wavelengths": 0.145, "birefringence_at_589_nm": 0.623, "abbe_number": null, "onset_of_direct_absorption_at_1_per_μm_eV": 1.69, "onset_above_band_gap_eV": 0.71, "onset_of_direct_absorption_at_10_per_μm_eV": 2.42, "direct_absorption_at_589_nm_per_μm": 5.6, "efficiency_of_an_ideal_solar_cell_0.5_μm_thick_by_direct_absorption_percent": 18.6}, "ground_state": {"method": "r²SCAN", "program": "dft", "energy_above_hull_meV_per_atom": 14, "magnetic_order": "none"}, "notes_on_the_results": {"notes": ["Every transition is moved up by 0.39 eV, which makes the least direct gap 1.03 eV, as in HSE06. The band gap in HSE06 is 0.99 eV, and without phonons nothing is absorbed between the two.", "The transition across r²SCAN's least direct gap, at a point near k = (0.71, 0, 0), is forbidden or nearly so: its Kane energy 2|p|²/m is under 0.01 eV. The first transition at that point whose mean Kane energy is 1 eV or more lies 1.41 eV higher.", "Direct absorption that is under 1 per μm, but can still matter in a thick piece, begins at the least direct gap of 1.03 eV.", "Some polarisation reaches 1 per μm at 1.31 eV, and at 1.92 eV all of them do, a spread of 0.61 eV. The first polarisation lies along b and the last at 8° from c, 90° apart.", "Up to 8 eV, the mean ε₂, smoothed, has a peak of 15 at 4.5 eV.", "Light of 589 nm lies above the direct gap, so the index there is the real part of a complex one, which we haven't tested and which can change fast with the wavelength. The mean index rises by 0.2170 from 656 to 486 nm, for an Abbe number of 12.0, which doesn't count, since the crystal absorbs at or near those wavelengths.", "Sunlight (AM1.5G) offers 48.9 mA/cm² above the band gap of 0.99 eV, of which a film 500 nm thick on a mirror, with no reflection at its front, absorbs 29.4. With only the radiative loss of a perfect absorber with that gap, a film's efficiency would be 18.6%.", "The onsets share the error of HSE06's gap. In our tests on 27 semiconductors to which it gave under 1 eV, HSE06 missed the measured gap by 0.2 eV on average.", "The remaining notes are on the crystal's structure and ground state.", "At its size, the gap in r²SCAN is typically 20 to 40% too narrow, by our tests, and can be under half the real one."]}, "run_times": {"this_property": ["HSE06 single point with band energies (14 atoms, 81 k-points, bands at 8 k-points): 40 s on 16 vCPUs (AMD EPYC).", "r²SCAN single point with independent-particle optics, 2 runs (14 atoms, 120 k-points): 31 s (1 k-point for the optics, 40 empty bands) and 18 min (74 empty bands) on 4 vCPUs (AMD EPYC).", "Together these used 83 vCPU-minutes."]}}